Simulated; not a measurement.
{"formula": "K2O2", "space_group": "Cmce", "property": "relaxed structure and ground state", "method": {"name": "PBE", "program": "VASP 6.6.1", "in_general": "The crystal is relaxed with density functional theory in VASP, a plane-wave PAW code, using PBE, a GGA functional, with spin. DFT starts from a learned potential's guess (PET-MAD or PET-OMat) where that lies near the starting structure, and from the starting structure too where the guess goes far. A few collinear magnetic orders are tried wherever a moment survives, and the relaxation keeps the starting symmetry unless such an order lowers it. All this is at 0 K, for perfectly ordered crystals, without zero-point energy, spin–orbit coupling, a Hubbard U or long-range dispersion forces. VASP gives the energies, forces and stresses, and our own optimiser moves the atoms and the cell, with the stress corrected for the finite cutoff."}, "notes": ["Its formula, as written here, counts as 2 formula units."], "structure": {"cell": {"a": 6.809, "b": 7.055, "c": 6.557}, "sites": [["K", "8e", 0.25, 0.159, 0.25], ["O", "8f", 0, 0.0866, 0.569]], "relaxed_in": "PBE", "starting_structure": "a measured one from the Crystallography Open Database", "before_relaxation": {"space_group": "Cmce", "cell": {"a": 6.736, "b": 7.001, "c": 6.479}, "sites": [["K", "8e", 0.25, 0.16, 0.25], ["O", "8f", 0, 0.088, 0.566]]}}, "values": {"volume_Å3_per_atom": 19.69, "density_g_per_cm3": 2.32, "formation_energy_eV_per_atom": -1.052, "band_gap_eV": 2.38, "least_direct_gap_eV": 2.46, "magnetic_order": "none"}, "measured": ["Measured at an unlisted temperature: a = 6.736 Å, b = 7.001 Å and c = 6.479 Å (Wyckoff, Crystal Structures, volume 1, 1963; COD 9008989). The relaxed volume is 3.1% larger. In the measured cell, the relaxed fractional coordinates put every atom within 0.03 Å of its measured place."], "notes_on_the_results": {"notes": ["Relaxed K₂O₂ (its formula unit is taken as KO): space group Cmce, 8 atoms in the primitive cell, 19.69 Å³ per atom, 2.32 g/cm³", "Neighbours: K has 6 O (2 at 2.70 and 4 at 2.74 Å). O has 1 O at 1.52 Å and 6 K (2 at 2.70 and 4 at 2.74 Å). The shortest K–K distance is 3.40 Å.", "Formation energy: −1.052 eV per atom, from bcc K (space group Im-3m) and O₂ molecules.", "Magnetism: no moments survive from a start with parallel spins.", "Band gap (PBE): 2.38 eV, indirect, from the zone-boundary point k = (0, 1, 0) to a point near k = (0, 0.32, 0). The least direct gap is 2.46 eV, at a point near k = (0, 0.33, 0). Here k is in the reciprocal axes of the conventional cell."]}, "run_times": {"this_calculation": ["VASP, PBE single point, 2 runs (8 atoms): 20 s (32 k-points, spin-polarised, light settings) and 24 s (144 k-points) on 16 vCPUs.", "The learned potential PET-OMat, finite-difference Hessian to precondition DFT's relaxation (8 atoms): 11 s on 4 vCPUs (AMD EPYC).", "VASP, PBE relaxation (8 atoms, 32 k-points, 4 steps): 41 s on 16 vCPUs (AMD EPYC).", "VASP, PBE single point with band energies (8 atoms, 72 k-points, bands at 104 k-points): 48 s on 16 vCPUs (AMD EPYC).", "Together these used 36 vCPU-minutes."]}}